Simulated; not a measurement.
{"formula": "Hf2Co2Ir", "space_group": "P4/mbm", "property": "plasma frequency and Fermi velocity", "method": {"name": "r²SCAN", "program": "The DFT code and BoltzTraP2 26.3.1", "known_error": "In our tests on 28 metals, its plasma frequencies missed the measured ones by 13% in the median and were mostly too high, most of all in the magnets Fe and FeSn, at 1.7 and 2.6 times the measured."}, "notes": ["BoltzTraP2 interpolated the bands from 1595 irreducible k-points. The sums over the Fermi surface are at 300 K, without spin–orbit coupling. The plasma frequency is Drude's, unscreened. All electrons are taken to have one mean free path λ, which isn't calculated. Correlations that make electrons heavier are left out.", "These are the figures of the magnetic order that is given, and can change much with that order.", "The remaining notes are on the crystal's structure and ground state.", "r²SCAN puts the magnetic metals Cr, Fe and Co too low in energy beside many of their compounds, so one that has been made can seem unstable, most of all where that element is among its competing phases.", "r²SCAN can give a metal moments that are too large, or that the real one lacks, and can choose the wrong order."], "caution": "The crystal's structure or ground state is in some doubt; see the notes after the results.", "structure": {"cell": {"a": 6.84, "c": 3.232}, "sites": [["Hf", "4g", 0.1862, 0.6862, 0], ["Co", "4h", 0.3839, 0.8839, 0.5], ["Ir", "2b", 0, 0, 0.5]], "relaxed_in": "r²SCAN", "starting_structure": "a calculated one from the Alexandria database"}, "values": {"plasma_frequency_eV": 3.35, "rms_fermi_velocity_1e5_m_per_s": 3.01, "resistivity_times_mean_free_path_1e-16_ohm_m2": 14.6, "lowest_plasma_frequency_eV": 2.84, "highest_plasma_frequency_eV": 4.18, "resistivity_times_mean_free_path_along_best_axis_1e-16_ohm_m2": 11.1, "resistivity_times_mean_free_path_along_worst_axis_1e-16_ohm_m2": 17.5}, "ground_state": {"method": "r²SCAN", "program": "dft", "energy_above_hull_meV_per_atom": 173, "magnetic_order": "antiferromagnetic", "kind_of_order_is_decided_in_this_method": false}, "notes_on_the_results": {"notes": ["The plasma frequency is 2.84 eV in the ab plane and 4.18 along c, with a root mean square of 3.35. On their own k-mesh, these sums have 0.71 states per eV and atom at the Fermi level.", "The resistivity times λ is 17.5 × 10⁻¹⁶ Ω m² in the ab plane and 11.1 along c, with a harmonic mean of 14.6.", "The remaining notes are on the crystal's structure and ground state.", "The magnetic order is undecided, since the lowest states are too close to rank with confidence."]}, "run_times": {"this_property": ["r²SCAN single point with band energies, 10 runs (10 atoms, 550 k-points, spin-polarised): from 16 s (bands at 100 k-points) to 94 s (bands at 320 k-points) on 16 vCPUs, summing to 9.8 min.", "BoltzTraP2, band interpolation and Boltzmann transport, 4 runs (10 atoms, 18 bands): from 4 s (100 irreducible k-points) to 17 s (1,595 irreducible k-points) on 4 vCPUs (Intel Xeon), summing to 32 s.", "Together these used 2.7 vCPU-hours."]}}